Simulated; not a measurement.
{"formula": "MnNi6Sn", "space_group": "P-6m2", "property": "magnetic ground state among collinear orders", "method": {"name": "r²SCAN", "program": "dft", "known_error": "On metals of V to Ni other than oxides and halides in our tests, it told rightly whether a magnet has a net moment or is an antiferromagnet in 82 of 96, made strong magnets' net moments 14% too large on average, and gave moments to 13 of 22 that have no magnetic order. Its competing phases and elements may have used any of our builds. Put on one zero, their energies agreed within 0.13 meV per atom in nine of ten, but about one magnetic run in fifty ended in another state."}, "notes": ["The moments are spins alone, and a site's is that within a sphere whose radius is about 0.4 of its atom's shortest bond.", "A label such as Ni1 counts that element's sites, in the structure's order.", "The values with spin–orbit coupling rest on a further run, with no atom moved and the spins started along c. All the others leave it out.", "Moments that are too large can reverse the polarisation's sign, as they do in iron.", "In our tests r²SCAN made most magnetic metals' net moments too large, a few by over half. A weak moment can be several times too large, and even a large one may not be real."], "caution": "Some of these results are doubtful; see the notes after them.", "values": {"magnetic_order": "ferromagnetic", "kind_of_order_is_decided_in_this_method": true, "net_moment_μB_per_formula_unit": 6.77, "magnetisation_T": 0.82, "site_moments_μB": {"Mn": 3.78, "Ni1": 0.56, "Ni2": 0.54}, "spin_polarisation_at_fermi_level_percent": -50, "with_spin_orbit": {"sizes_of_spin_moments_μB": {"Mn": 3.78, "Ni": 0.55}, "net_spin_moment_μB_per_formula_unit": 6.79}, "without_it_on_the_same_k_points": {"sizes_of_spin_moments_μB": {"Mn": 3.79, "Ni": 0.56}, "net_spin_moment_μB_per_formula_unit": 6.85}, "list_of_orders": [{"order": "parallel spins", "energy_meV_per_magnetic_atom": 0}, {"order": "spins opposed in none of the Mn–Mn pairs at 4.15 Å and 1/3 at 5.17 Å", "energy_meV_per_magnetic_atom": 8.5}, {"order": "spins opposed in none of the Mn–Mn pairs at 4.15 Å and 2/3 at 5.17 Å", "energy_meV_per_magnetic_atom": 14.6}, {"order": "spins opposed in all of the Mn–Mn pairs at 4.15 Å and none at 5.17 Å", "energy_meV_per_magnetic_atom": 27}]}, "structure": {"cell": {"a": 5.166, "c": 4.152}, "sites": [["Mn", "1a", 0, 0, 0], ["Ni", "3j", 0.5084, 0.4916, 0], ["Ni", "3k", 0.829, 0.171, 0.5], ["Sn", "1d", "1/3", "2/3", 0.5]], "relaxed_in": "r²SCAN", "starting_structure": "a calculated one from the Alexandria database"}, "ground_state": {"method": "r²SCAN", "program": "dft", "energy_above_hull_meV_per_atom": 58}, "notes_on_the_results": {"notes": ["By their coarse meshes of k-points, the list's energies can be several meV off.", "The polarisation is averaged over about 0.1 eV, and is negative since it favours the minority spin.", "This is the lowest state found from six collinear starts. The list's distances and energies, per Mn or Ni atom, are from rougher runs with fewer k-points, on the structure relaxed from parallel spins. With the two compared states relaxed and with the full k-points, the best other state of short period (spins opposed in none of the pairs at 4.15 Å and 2/3 at 5.17 Å) lies 14.6 meV per Mn or Ni atom higher. An order that turns over less often, as with two layers up and two down, or unevenly, as with one spin in four, lies closer to parallel spins, at +8.5 meV per Mn or Ni atom in the rougher runs, but isn't counted as the best other state. The list leaves out further states, from +36 up."]}}